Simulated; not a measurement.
{"formula": "Ti5WIr4", "space_group": "P4/mmm", "property": "Bader charges", "method": {"name": "r²SCAN, with Bader's analysis of the density", "program": "our DFT code", "known_error": "In our tests on over 100 crystals, our DFT code's and VASP's mean charges of an element differed by 0.01 e in the median, and by about 0.3 e at most, in perchlorates, where our DFT code's match a calculation with all the electrons."}, "notes": ["Sites are numbered by element in the order of the structure's list, and are given only where an element's atoms differ by 0.05 e or more.", "A Bader charge is not an oxidation state: in a salt it's usually smaller, and in an alloy it also counts how the atoms share the space.", "Our own script averages the atoms' charges, and gives any maximum of the density on a bond between two like atoms of a non-metal or metalloid to those atoms.", "Electrons between the atoms, as in an electride, count as an atom's unless the density has a maximum there.", "The values leave out spin–orbit coupling."], "values": {"mean_charges_e": {"Ti": 1.48, "W": -1.09, "Ir": -1.57}, "charges_of_unlike_sites_e": {"Ti1": 1.56, "Ti2": 1.57, "Ti3": 1.34, "Ir1": -1.55, "Ir2": -1.6}, "mean_basin_volumes_Å3": {"Ti": 9.0, "W": 20.6, "Ir": 21.2}}, "structure": {"cell": {"a": 3.149, "c": 15.199}, "sites": [["Ti", "1a", 0, 0, 0], ["Ti", "2g", 0, 0, 0.1985], ["Ti", "2g", 0, 0, 0.4001], ["W", "1d", 0.5, 0.5, 0.5], ["Ir", "2h", 0.5, 0.5, 0.0976], ["Ir", "2h", 0.5, 0.5, 0.2935]], "relaxed_in": "r²SCAN", "starting_structure": "a calculated one from the Alexandria database"}, "ground_state": {"method": "r²SCAN", "program": "our DFT code", "energy_above_hull_meV_per_atom": 78, "magnetic_order": "none"}, "run_times": {"this_property": ["Our DFT code, r²SCAN single point with Bader charges (10 atoms, 576 k-points): 36 s on 4 vCPUs (Intel Xeon)."]}}